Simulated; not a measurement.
{"formula": "VRh6Sb", "space_group": "P4/mmm", "property": "optical response and colour of a metal", "method": {"name": "r²SCAN", "program": "dft", "known_error": "In our tests on 21 metals, its reflectance near 633 nm missed the measured one by 4 percentage points in the median, but by 19 to 28 in copper, TiN and AuAl₂, and in an earlier test by 38 in VN."}, "notes": ["The spectrum is that of independent particles, without local fields or spin–orbit coupling. The free electrons' damping isn't calculated, but taken as 0.1 eV. The transitions between bands are smeared by 0.1 eV, and their lifetimes, which would smooth peaks and dips, are left out.", "A reflectance is a flat surface's at normal incidence, and the colour is that of its mirror reflection in daylight. They and ε are means over polarisations. The film is free-standing and has that mean ε, and the sunlight is AM1.5G. The sphere is far smaller than the wavelength, and a value for a range is a mean over photon energy.", "The lowest plasmon is taken as the first energy at which ε₁ rises through zero with an ε₂ under 2, or under 5 if that zero is sharp. The strongest peak of energy loss can lie far higher. Over 8 eV ε₁ often grazes zero, so the plasmon can be many eV wide, and another zero could have counted. Its energy hasn't been tested against measurement."], "values": {"unscreened_plasma_energy_of_free_electrons_eV": 4.24, "least_unscreened_plasma_energy_over_polarisations_eV": 3.89, "polarisation_of_plasmon_and_onset": "across c", "lowest_plasmon_eV": 21.47, "interband_onset_eV": null, "reflectance_percent": {"450 nm": 71, "550 nm": 72, "633 nm": 72, "650 nm": 72}, "permittivity_at_633_nm": {"ε1": -14, "ε2": 53}, "interband_ε2": {"0.5 eV": 43, "0.75 eV": 42, "1 eV": 64, "1.25 eV": 64, "1.5 eV": 68, "2 eV": 50, "3 eV": 20, "5 eV": 6.7}, "plasmonic_quality_−ε1/ε2_at_633_nm": 0.26, "colour_CIELAB": {"L*": 88, "a*": 0, "b*": 0, "C*": 1}, "sunlight_absorbed_by_an_opaque_piece_percent": 31, "daylight_through_a_10_nm_film_percent": 8, "width_of_hyperbolic_range_eV": 0.0, "absorption_of_a_small_sphere_in_water_um2_per_um3": {"400 to 700 nm": 7.2, "700 to 1350 nm": 2.0}, "mean_interband_ε2_from_800_to_2500_nm": 57}, "structure": {"cell": {"a": 3.848, "c": 7.715}, "sites": [["V", "1a", 0, 0, 0], ["Rh", "1c", 0.5, 0.5, 0], ["Rh", "1d", 0.5, 0.5, 0.5], ["Rh", "4i", 0, 0.5, 0.2343], ["Sb", "1b", 0, 0, 0.5]], "relaxed_in": "r²SCAN", "starting_structure": "a calculated one from the Alexandria database"}, "ground_state": {"method": "r²SCAN", "program": "dft", "energy_above_hull_meV_per_atom": 0, "magnetic_order": "none"}, "notes_on_the_results": {"notes": ["The free electrons' plasma energy is 4.24 eV (4.4 across c and 3.9 along c). The plasmon is given for light polarised across c, where the crystal conducts best. That polarisation's ε₁ first rises through zero at 0.60 eV, but with an ε₂ of 41 that is too damped to count as a plasmon. The lowest zero that is sharp, or has little loss, is the plasmon at 21.47 eV.", "Up to 8 eV, the mean ε₂ of the transitions between bands has a local peak of 68 at 1.5 eV. For light polarised across c, the ε₂ of the transitions between bands is already over 1 at 0.3 eV, the lowest energy that is looked at, so no onset is given. A clear window, in which it stays under 1 just above the plasmon, is looked for only where the plasmon lies under 5 eV.", "The absorption of a small sphere of it in water has no strong, clear peak between 0.5 and 5 eV, but rises to 75 μm² per μm³ by 5 eV. The sphere's plasmon needs ε₁ near −3.5 and a small ε₂.", "From 1.66 eV to 1.80 eV, ε₁ is negative for one polarisation and positive for another, and that is the widest of several such stretches. But to count as hyperbolic it has to be larger in size than ε₂ in both, and no such range is 0.05 eV wide. Within that stretch it comes nearest at 1.75 eV, where ε is −6.1 + 66i across c and 5.4 + 60i along c."]}, "run_times": {"this_property": ["r²SCAN single point with independent-particle optics (8 atoms, 512 k-points, 137 bands, k·p interpolation between the k-points): 88 s on 4 vCPUs (AMD EPYC)."]}}